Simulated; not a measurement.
{"formula": "BaLa4Ti4O15", "space_group": "P-3c1", "property": "spin–orbit splittings at the band edges", "method": {"name": "r²SCAN with spin–orbit coupling", "program": "dft", "known_error": "In our tests on 11 semiconductors with no atom heavier than tellurium, r²SCAN's split-off energies were typically 5% under the measured ones (in Carrier and Wei, arXiv:cond-mat/0403409), while its gaps are usually too narrow, and its spin splittings have had only one test against measurement (Sakano et al., arXiv:1205.3005)."}, "notes": ["The bands, and so the gap, were made self-consistent with spin–orbit coupling, with no atom moved.", "The crystal has an inversion, which with time reversal keeps every level twofold, so no band's spins are split.", "The remaining notes are on the crystal's structure and ground state.", "In a wide-gap oxide of Ti, V, Nb, Ta, Mo or W, the gap in r²SCAN is typically 0 to 15% below the measured edge of absorption, by our tests."], "caution": "Some of these results are doubtful; see the notes after them.", "structure": {"cell": {"a": 5.586, "c": 22.044}, "sites": [["Ba", "2a", 0, 0, 0.25], ["La", "4d", "1/3", "2/3", 0.0401], ["La", "4d", "1/3", "2/3", 0.3579], ["Ti", "4c", 0, 0, 0.0889], ["Ti", "4d", "1/3", "2/3", 0.1977], ["O", "6f", 0.4764, 0, 0.25], ["O", "12g", 0.1054, 0.3392, 0.4476], ["O", "12g", 0.1161, 0.3423, 0.6471]], "relaxed_in": "r²SCAN", "starting_structure": "a calculated one from the Alexandria database"}, "values": {"r²SCAN_gap_without_the_coupling_eV": 3.12, "r²SCAN_gap_with_the_coupling_eV": 3.09, "valence_top_at": "Γ", "conduction_bottom_at": "Γ", "valence_spin_splitting_meV": 0, "valence_spin_splitting_coefficient_α_eV_Å": 0, "conduction_spin_splitting_meV": 0, "conduction_spin_splitting_coefficient_α_eV_Å": 0}, "measured": ["Measured: band gap 3.85 eV (powder, diffuse reflectance onset)."], "ground_state": {"method": "r²SCAN", "program": "dft", "energy_above_hull_meV_per_atom": 20, "magnetic_order": "none"}, "notes_on_the_results": {"notes": ["Without the coupling, the valence edge at Γ has three levels within 83 meV. With it, the second pair of levels there lies 67 meV lower than the first, and the third 135 meV lower. The closest fit to one threefold level has a split-off energy of 83 meV. That doesn't count as a value, since without the coupling another level lies only 84 meV beyond them, and may be among those pairs.", "Without the coupling, the conduction edge isn't a threefold level that lies clear of the other bands, so it gets no split-off energy.", "The remaining notes are on the crystal's structure and ground state.", "Another structure of this formula, one from the Materials Project in space group P3c1, lies 9 meV per atom below the crystal."]}, "run_times": {"this_property": ["r²SCAN+SOC single point with band energies (48 atoms, 16 k-points, with a search for the band edges over many further k-points): 32 s on 16 vCPUs (AMD EPYC)."]}}